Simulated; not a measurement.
{"formula": "La3IrO7", "space_group": "Cmcm", "property": "pair of antisites", "of": {"defect": "Ir and La on each other's sites", "charge": 0}, "method": {"name": "r²SCAN supercell, relaxed in a fixed cell", "program": "dft", "known_error": "It wasn't checked against measurement; in seven tests a larger cell changed it by up to 0.34 eV, and may change it by more where the two atoms aren't neighbours or leave their sites."}, "notes": ["Those differ slightly, which adds to the error of any difference between the runs, and can by itself fail a check.", "Only the neutral defect was calculated, though in a crystal with a gap a charged one may cost less.", "An element's sites are numbered in the order in which the structure lists them.", "The values leave out spin–orbit coupling.", "The remaining notes are on the crystal's structure and ground state.", "The ground state's band edges weren't searched for again with spin–orbit coupling, so its gap with that may be too wide. The ground state's two gaps alone don't show whether spin–orbit coupling has inverted the bands.", "The magnetic orders were compared without spin–orbit coupling, which is strong on Ir, and can change which is lowest.", "r²SCAN can choose the wrong magnetic order, or give one to a crystal that really has none."], "caution": "The crystal's structure or ground state is in some doubt; see the notes after the results.", "structure": {"cell": {"a": 11.26, "b": 7.448, "c": 7.61}, "sites": [["La", "4a", 0, 0, 0], ["La", "8g", 0.2209, 0.3153, 0.25], ["Ir", "4b", 0, 0.5, 0], ["O", "4c", 0, 0.4112, 0.25], ["O", "8g", 0.13, 0.0309, 0.25], ["O", "16h", 0.1249, 0.3198, 0.5418]], "relaxed_in": "r²SCAN", "starting_structure": "a calculated one from the Materials Project"}, "values": {"energy_to_exchange_two_nearby_atoms_eV": null}, "ground_state": {"method": "r²SCAN", "program": "dft", "energy_above_hull_meV_per_atom": 0, "magnetic_order": "antiferromagnetic"}, "notes_on_the_results": {"notes": ["Its energy isn't settled. The crystal itself has a lower form, into which the defect lets it relax. With both atoms back on their own sites, the supercell of 88 atoms relaxes to 4 meV per atom under the crystal, or 0.36 eV in all. There O has moved furthest, by 0.24 Å, and to within 0.1 Å the space group is P2_1/c. In a supercell of 88 atoms that repeats every 10.2 Å, the calculation gave 2.85 eV for the exchange of Ir–La2 (3.42 Å). The swap is set against the supercell relaxed without it, which lies 0.36 eV under the undistorted crystal. The cell's net moment changed by 2.00 μB. A lone swap's energy in this crystal may be very different, so nothing here counts as a value. A learned potential (PET-OMat) finds the crystal itself ready to distort, as DFT does, so DFT started from the undistorted crystal. Other minima weren't looked for, and one may be lower.", "The remaining notes are on the crystal's structure and ground state.", "Without a U, the gap in r²SCAN of a compound with moments on an open d shell can be several times too narrow.", "By the formula's charges, its Ir has four 5d electrons, and in an octahedron spin–orbit coupling usually leaves such an ion with no moment (J = 0). So the real crystal may well have no moments on Ir, and no order of them. In our tests K₂OsBr₆ and Ba₂YIrO₆ kept their moments even with the coupling, though both are really non-magnetic (Warzanowski et al., doi:10.1103/PhysRevB.108.125120, 2023; and Hammerath et al., arXiv:1707.06027, 2017)."]}, "run_times": {"this_property": ["The learned potential PET-OMat, relaxations of a supercell with an antisite pair (88 atoms, 3 defect positions): 54 s on 16 vCPUs (AMD EPYC).", "r²SCAN relaxation in a fixed cell, 4 runs (88 atoms, 8 k-points, spin-polarised): from 2.3 min (7 steps) to 6.9 min (20 steps) on 16 vCPUs (AMD EPYC), summing to 17 min.", "r²SCAN single point, 10 runs (spin-polarised): from 16 s (44 atoms, 16 k-points) to 4.2 min (88 atoms, 32 k-points) on 16 vCPUs (AMD EPYC), summing to 16 min.", "r²SCAN relaxation in a fixed cell (88 atoms, 8 k-points, spin-polarised, 24 steps): 65 min on 16 vCPUs (AMD EPYC).", "Together these used 26 vCPU-hours.", "Its runs, timed or not, include those on the perfect crystal."]}}